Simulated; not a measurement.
{"formula": "TbTmCu2O2Se2", "space_group": "P4mm", "property": "refractive index and optical absorption", "method": {"name": "r²SCAN by independent particles, moved to HSE06's gap, without excitons, local fields, phonons or spin–orbit coupling", "program": "our DFT code", "known_error": "We have no test with 4f electrons held in the core, and in our tests on 54 other crystals with direct gaps over 1.2 eV, it missed the refractive index measured below the gap by 3% on average."}, "notes": ["The 4f electrons of Tb and Tm are held in the core, so every transition from or to them is missing, and the real crystal can absorb light below these onsets.", "The onsets share the error of HSE06's gap. In our tests on 80 compounds of Cu or Ag, HSE06 missed the measured gap by 0.35 eV on average, and was usually too narrow.", "The remaining notes are on the crystal's structure and ground state.", "Tb and Tm are calculated as trivalent, with their 4f electrons held in the core, so those moments and levels are left out. Their PAW files are pslibrary's, regenerated with an added f projector that was set by agreement with VASP.", "Tb's filled 4f level can really lie above the anions' bands, and narrow the gap greatly. Tm's empty 4f level may really lie below the conduction band, and narrow the gap.", "r²SCAN puts Cu's and Ag's filled d levels too high, so such a compound's gap is typically 0.6 to 1.1 eV too narrow, and can close."], "structure": {"cell": {"a": 3.844, "c": 8.727}, "sites": [["Tb", "1a", 0, 0, 0], ["Tm", "1b", 0.5, 0.5, 0.2543], ["Cu", "2c", 0.5, 0, 0.6281], ["O", "2c", 0.5, 0, 0.1332], ["Se", "1a", 0, 0, 0.4459], ["Se", "1b", 0.5, 0.5, 0.8127]], "relaxed_in": "r²SCAN", "starting_structure": "a calculated one from the Open Quantum Materials Database"}, "values": {"refractive_index_at_long_wavelengths": 2.59, "electronic_permittivity": 6.71, "refractive_index_at_589_nm": 2.77, "refractive_index_at_589_nm_by_polarisation": {"across c": 2.82, "along c": 2.68}, "birefringence_at_long_wavelengths": 0.08, "birefringence_at_589_nm": 0.139, "abbe_number": null, "onset_of_direct_absorption_at_1_per_μm_eV": 2.4, "onset_above_band_gap_eV": 0.05, "onset_of_direct_absorption_at_10_per_μm_eV": 3.52, "direct_absorption_at_589_nm_per_μm": 0, "efficiency_of_an_ideal_solar_cell_0.5_μm_thick_by_direct_absorption_percent": 13.6}, "ground_state": {"method": "r²SCAN", "program": "our DFT code", "energy_above_hull_meV_per_atom": 16, "magnetic_order_without_4f_moments": "none"}, "notes_on_the_results": {"notes": ["Every transition is moved up by 0.66 eV, which makes the least direct gap 2.35 eV, as in HSE06. That is also its band gap.", "The transition across r²SCAN's least direct gap, at Γ, is allowed: its Kane energy 2|p|²/m is 2.71 eV, as a mean over polarisations (4.1 across c and 0.00 along c). That is summed over the 2 transitions within about 0.03 eV of the lowest.", "Some polarisation reaches 1 per μm at 2.38 eV, and at 3.14 eV all of them do, a spread of 0.77 eV. By axis, it is first reached at 2.38 eV across c and 3.14 eV along c.", "Up to 9 eV, the mean ε₂, smoothed by 0.1 eV, has peaks of 8.6 at 4.9 eV, 7.5 at 5.7 eV and 12 at 7.0 eV.", "The mean index rises by 0.1800 from 656 to 486 nm, for an Abbe number of 9.9, which doesn't count, since the crystal absorbs at or near those wavelengths.", "Sunlight (AM1.5G) offers 8.2 mA/cm² above the band gap of 2.35 eV, of which a film 500 nm thick on a mirror, with no reflection at its front, absorbs 7.2. With only the radiative loss of a perfect absorber with that gap, a film's efficiency would be 13.6%."]}, "run_times": {"this_property": ["Our DFT code, HSE06 single point with band energies (8 atoms, 72 k-points, bands at 2 k-points): 73 s on 16 vCPUs (Intel Xeon).", "Our DFT code, r²SCAN single point with independent-particle optics (8 atoms, 128 k-points, 90 bands, k·p interpolation between the k-points): 93 s on 4 vCPUs (Intel Xeon).", "Our DFT code, r²SCAN single point with independent-particle optics (8 atoms, 128 k-points, 1 k-point for the optics, 23 empty bands): 29 s on 4 vCPUs (Intel Xeon).", "Together these used 28 vCPU-minutes."]}}